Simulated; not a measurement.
{"formula": "Sm", "space_group": "R-3m", "property": "electric field gradients and quadrupole couplings", "method": {"name": "r²SCAN", "program": "our DFT code", "known_error": "In our tests on 74 crystals, none a known magnet or with a U, 83 quadrupole couplings lay typically 10% from the measured ones, but small ones can be far off, and in four salts with nearly degenerate d orbitals Fe's Mössbauer splittings were mostly 1.6 to 3 times too large."}, "notes": ["In our tests on five metals of lanthanides with 4f in the core, each relaxed in both codes, our DFT code's and VASP's gradients at atoms other than the lanthanide and Pt differed by up to a quarter, and small ones and their asymmetries by more.", "The remaining notes are on the crystal's structure and ground state.", "Sm is calculated as trivalent, with its 4f electrons held in the core, so their moment and levels are left out. Its PAW file is pslibrary's, regenerated with an added f projector that was set by agreement with VASP."], "caution": "Some of these results are doubtful; see the notes after them.", "structure": {"cell": {"a": 3.68, "c": 26.449}, "sites": [["Sm", "3a", 0, 0, 0], ["Sm", "6c", 0, 0, 0.2225]], "relaxed_in": "r²SCAN", "starting_structure": "a measured one from the Crystallography Open Database"}, "values": {"sites": null}, "ground_state": {"method": "r²SCAN", "program": "our DFT code", "energy_above_hull_meV_per_atom": 0, "magnetic_order_without_4f_moments": "antiferromagnetic"}, "notes_on_the_results": {"notes": ["The run for the nuclei lost most of the crystal's weak moments, so its values aren't those of the magnetic state.", "The gradients are for atoms at rest. Vzz is the tensor's principal value of largest size, in 10²¹ V/m², and η its asymmetry. A site's number counts its element's sites in the structure's order.", "At Sm1, Vzz = +2.94 along c and η = 0.", "At Sm2, Vzz = +2.96 along c and η = 0.", "Nothing at Sm counts as a value, since the 4f electrons are frozen as a round shell, which leaves out their own gradient.", "The remaining notes are on the crystal's structure and ground state.", "DFT often gives a metal weak moments, outside its 4f shells, that the real one lacks, so this one's may not be real. In the real crystal, ordered 4f spins can induce such weak moments, and set their order."]}, "run_times": {"this_property": ["Our DFT code, r²SCAN single point with electric field gradients, 2 runs (3 atoms, spin-polarised): 2.9 min (4,624 k-points) and 4.0 min (10,800 k-points) on 16 vCPUs (AMD EPYC)."]}}